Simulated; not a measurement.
{"formula": "Eu4Bi3", "space_group": "I-43d", "property": "magnetic moments under pressure", "method": {"name": "r²SCAN+rVV10, from cells of slightly less and more volume with the shape and atoms relaxed, at 0 K", "program": "dft", "known_error": "In our tests of r²SCAN on three strongly magnetic metals, the net moment's fall with pressure was within 12% of the measured one in two of them, but three times too small in YFe₂, and in 29 crystals whose d ln m/d ln V was 1 or more, another meta-GGA found no magnetic order in half, and typically differed by a factor of two in the rest."}, "notes": ["The values leave out spin–orbit coupling.", "The remaining notes are on the crystal's structure and ground state.", "r²SCAN can make the volume of a compound of divalent Eu 5% too small."], "caution": "The crystal's structure or ground state is in some doubt; see the notes after the results.", "structure": {"cell": {"a": 9.81}, "sites": [["Eu", "16c", 0.0725, 0.0725, 0.0725], ["Bi", "12a", 0.375, 0, 0.25]], "relaxed_in": "r²SCAN+rVV10", "starting_structure": "a calculated one from the Materials Project"}, "values": {"log_moment_slope_with_log_volume": 0.03, "hydrostatic_bulk_modulus_GPa": 40.1}, "ground_state": {"method": "r²SCAN+rVV10", "program": "dft", "energy_above_hull_meV_per_atom": 0, "magnetic_order": "antiferromagnetic", "kind_of_order_is_decided_in_this_method": false}, "notes_on_the_results": {"notes": ["With 2% less and more volume (steps of 0.02 in ln V), and the shape and atoms relaxed, in the same magnetic order, the pressure changes by +0.84 and −0.77 GPa, which is a bulk modulus of 40.1 GPa.", "The integral of the spin density's size, which is 4.04 μB per atom, changes by −0.05% when squeezed and by +0.06% when stretched, so d ln m/d ln V is 0.03.", "The remaining notes are on the crystal's structure and ground state.", "The magnetic order is undecided, since the lowest states are too close to rank with confidence.", "r²SCAN puts europium's filled 4f states too high, which often closes a gap. In that functional the crystal's electrons nearly fill whole bands, so the real one may well be a semiconductor.", "Spin–orbit coupling takes the ground state's density of states at the Fermi level from 1.36 to 2.80 per eV per atom. So large a change may come from a sharp peak, and is then unreliable.", "r²SCAN+rVV10 can choose the wrong magnetic order in a metal."]}, "run_times": {"this_property": ["r²SCAN+rVV10 relaxation in a fixed cell, 6 runs (28 atoms, 5×5×5 k-mesh, spin-polarised): from 1.9 min (1 step) to 4.7 min (3 steps) on 16 vCPUs (AMD EPYC), summing to 20 min."]}}